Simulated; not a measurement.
{"formula": "Cs2CdTe2", "space_group": "Ibam", "property": "lattice thermal conductivity", "of": {"temperature_K": 600}, "method": {"name": "the phonons' Boltzmann equation with three-phonon, four-phonon and isotope scattering, and wave-like tunnelling between branches, on forces from r²SCAN+rVV10", "program": "The DFT code, phono3py 4.13 and FourPhonon 1.3, with our own scripts for the force constants", "known_error": "In our tests near 300 K, some in PBEsol, crystals that were too anharmonic for this method or had imaginary modes came out at 0.3 to 4 times the measured value."}, "notes": ["The crystal is taken as perfectly ordered, and any mixing of its elements on one kind of site, as in a solid solution, would usually lower the conductivity, and greatly if their masses differ widely.", "Wavevectors q are in the reciprocal axes of the conventional cell. After ≡ comes the shortest equivalent one.", "The values leave out spin–orbit coupling.", "The remaining notes are on the crystal's structure and ground state.", "The gap in r²SCAN+rVV10 is typically 20 to 30% too narrow, by our tests.", "With spin–orbit coupling a gap in r²SCAN+rVV10 is usually too narrow, so it needn't be nearer the real one than the gap without."], "caution": "Some of these results are doubtful; see the notes after them.", "structure": {"cell": {"a": 7.908, "b": 15.341, "c": 7.398}, "sites": [["Cs", "8j", 0.1774, 0.3564, 0], ["Cd", "4a", 0, 0, 0.25], ["Te", "8j", 0.1907, 0.1042, 0]], "relaxed_in": "r²SCAN+rVV10", "starting_structure": "a calculated one, made by putting other elements into a structure from the Materials Project or the Crystallography Open Database and relaxing it with the learned potential PET-OMat"}, "values": {"conductivity_W_per_m_K": null}, "ground_state": {"method": "r²SCAN+rVV10", "program": "dft", "energy_above_hull_meV_per_atom": 0, "magnetic_order": "none"}, "notes_on_the_results": {"notes": ["The conductivity isn't settled, since in displacements as large as thermal motion's at 600 K the cubic forces are 40.8% of the harmonic ones, and we trust force constants of the lattice at rest only up to 30%. The fitted force constants give no imaginary phonon.", "Its phonons' widths are on average 8.8% of their frequencies, where we trust this perturbation theory only up to 8%. Without four-phonon scattering, whose calculated rates are unsure once they are so high, the mean width would be 5.7%. The solution itself came to 0.34 W/(m K), as a mean over directions. That and the figures below may be far off, and count as no values. In our tests, crystals that were too anharmonic mostly came out at 0.4 to 0.9 times their measured conductivities, but CuI at 4 times. The force constants were fitted to the forces in 128 randomly displaced supercells, with Born charges found by perturbation theory with r²SCAN.", "By direction, the solution came to 0.27 W/(m K) along a, 0.24 along b and 0.50 along c.", "The heat capacity is 0.92 MJ/(m³ K). In displacements as large as classical thermal motion's, the cubic forces are 41% of the harmonic ones. The strongest bonds set that figure, which says little of a loosely held atom. Over all the modes, most of which carry little heat, the phonons' widths are on average 8.8% of their frequencies, and would be 5.7% without four-phonon scattering. Four-phonon collisions make 19% of the scattering of those that carry the heat.", "Half of the heat is carried by phonons below 21 cm⁻¹, and nine tenths below 55, in a spectrum that reaches 158 and whose widest gap runs from 84 to 106. Half is carried by free paths of over 6.1 nm, in modes that hold 1.9% of the heat capacity. Half is carried by phonons that are faster than 1.2 km/s, and half by those that live longer than 3.5 ps. These medians follow whichever modes still carry the heat, so more scattering can raise them. Those figures are of the mean over directions. In the worst one, half of the heat is carried by modes that hold 1.0% of the heat capacity, and the carriers' velocities have a median component that way of 0.88 km/s, and their lifetimes a median of 2.8 ps. In the best, those are 1.3%, 1.1 km/s and 3.4 ps.", "By frequency, in steps of 10 cm⁻¹ from zero, the shares of the heat are 13, 35, 22, 12, 5, 4, 2 and 2%, with 4% above 80. By branch, counted from the lowest at each wavevector, the first 6 carry 27, 27, 22, 4, 2 and 2%, and the other 24 together 16%.", "These are the 8 modes with the largest shares of the heat on this mesh of 990 wavevectors, each with its number of equivalent wavevectors, its frequency, speed and lifetime, and their joint share: branch 3 at q = (1/9, 1/5, 1/11), ×8, 16 cm⁻¹, 2.0 km/s, 10.0 ps, 1.8%; branch 3 at q = (1/9, 0, 1/11), ×4, 14 cm⁻¹, 2.3 km/s, 10 ps, 1.3%; branch 3 at q = (0, 1/5, 1/11), ×4, 13 cm⁻¹, 2.1 km/s, 12 ps, 1.2%; branch 1 at q = (1/9, 0, 1/11), ×4, 5 cm⁻¹, 0.96 km/s, 53 ps, 1.2%; branch 2 at q = (1/9, 0, 0), ×2, 5 cm⁻¹, 1.0 km/s, 76 ps, 1.2%; branch 3 at q = (0, 0, 1/11), ×2, 11 cm⁻¹, 2.8 km/s, 12 ps, 1.2%; branch 3 at q = (1/9, 0, 0), ×2, 11 cm⁻¹, 2.4 km/s, 12 ps, 1.1%; branch 1 at q = (1/9, 1/5, 0), ×4, 5 cm⁻¹, 0.98 km/s, 46 ps, 1.1%. The modes nearest Γ also stand for the longer waves that the mesh misses, so their shares, and those of the lowest frequencies, depend on the mesh. The four-phonon rates are sampled at random, so the lifetime and share of a mode that is scattered mostly that way can be far off.", "It would be 21% higher without four-phonon scattering, the same with one isotope of each element, and 1% lower by relaxation times, which treat every collision as resisting the flow. Tunnelling between modes gives 28% of it, or 0.09 W/(m K), which is left out of the shares of the heat above. Our own correction for the longest sound waves, which phono3py's mesh samples poorly, gives 6% of the conductivity. In grains of 100 nm, whose walls scatter every phonon, it is 0.31 W/(m K), or 91% as much. That includes 0.09 W/(m K) of tunnelling, which was calculated again with the walls' scattering added to the modes' widths. Of the heat in those grains, tunnelling aside, half is carried below 22 cm⁻¹ and nine tenths below 58, and the lowest three branches carry 74%. With tunnelling, the conductivity within such a grain is 0.25 W/(m K) along a, 0.23 along b and 0.46 along c. Tunnelling isn't calculated again for the mean values without four-phonon scattering and with one isotope of each element, but is held at 0.09 W/(m K).", "By the fitted force constants, the lowest optical mode at Γ is 39 cm⁻¹, with 56% of its kinetic energy on Te and 44% on Cs; and the lowest mode of the waves that double the cell, at the zone-boundary point q = (0, 0, 1) ≡ (0, 1, 0), is 6 cm⁻¹, moving the atoms mostly along c, with 42% of its kinetic energy on Te, 39% on Cs and 19% on Cd. Under 40 cm⁻¹ the fit can be off by tens of cm⁻¹, and can hide a weak instability. A mode can be low because its atoms are heavy, so these shares needn't show which atom is held most loosely.", "At 600 K its phonons are strongly damped. Heat then also shifts their frequencies, which is left out, and can change the value by a third or more.", "In its harmonic spectrum, by frozen waves, a mode at Γ or on the zone's boundary is too soft, beside the calculation's noise, to be sure of its frequency or that it's real."]}, "run_times": {"this_property": ["Drawing of randomly displaced supercells: 2 s on 4 vCPUs (Intel Xeon).", "r²SCAN+rVV10 single point, 120 runs: from 13 s (30 atoms, 6 k-points) to 86 s (50 atoms, 12 k-points) on 16 vCPUs (Intel Xeon), summing to 52 min.", "r²SCAN+rVV10 single point, 12 runs (30 atoms, 4 k-points): 34 to 67 s each on 4 vCPUs (Intel Xeon), summing to 10 min.", "r²SCAN DFPT permittivity and Born charges with their ground state (10 atoms, 32 k-points, further k-points of its own for the field's response): 1.7 min on 4 vCPUs (Intel Xeon 6975P-C).", "phono3py and FourPhonon, phonon Boltzmann transport with three-phonon scattering and randomly sampled four-phonon processes, after a fit of force constants to given forces (10 atoms, 990 three-phonon q-points): 3.6 min on 16 vCPUs (AMD EPYC).", "Together these used 16 vCPU-hours."]}}